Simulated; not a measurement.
{"formula": "ErVO4", "space_group": "I4_1/amd", "property": "relaxed structure and ground state", "method": {"name": "rVV10", "program": "VASP 6.6.1", "in_general": "The crystal is relaxed with density functional theory in VASP, a plane-wave PAW code, using rVV10, a nonlocal van der Waals functional, with spin. DFT starts from a learned potential's guess (PET-MAD or PET-OMat) where that lies near the starting structure, and from the starting structure too where the guess goes far. A few collinear magnetic orders are tried wherever a moment survives, and the relaxation keeps the starting symmetry unless such an order lowers it. All this is at 0 K, for perfectly ordered crystals, without zero-point energy, spin–orbit coupling or a Hubbard U. VASP gives the energies, forces and stresses, and our own optimiser moves the atoms and the cell, with the stress corrected for the finite cutoff.", "caveats": ["Holding 4f in the core can leave false steps in formation energy against La and Lu, which keep it in the valence. We haven't measured them in rVV10. A frozen 4f shell overstates the lanthanides' contraction. In our r²SCAN tests against measured cells, insulators' volumes were typically 2% too large with Pr or Nd and 1 to 2% too small with Dy to Tm, against 0.5% too large with Y, La or Lu.", "Our PAW files hold the 4f electrons of Er in the core, as those of a trivalent ion, so its 4f moments and levels are left out unless a method treats that shell by name."]}, "notes": ["Er is calculated as trivalent, with its 4f electrons held in the core, so their moment and levels are left out.", "Holding 4f in the core can leave false steps in formation energy against La and Lu, which keep it in the valence. We haven't measured them in rVV10. A frozen 4f shell overstates the lanthanides' contraction. In our r²SCAN tests against measured cells, insulators' volumes were typically 2% too large with Pr or Nd and 1 to 2% too small with Dy to Tm, against 0.5% too large with Y, La or Lu."], "structure": {"origin_choice": 2, "cell": {"a": 7.132, "c": 6.317}, "sites": [["Er", "4a", 0, 0.75, 0.125], ["V", "4b", 0, 0.25, 0.375], ["O", "16h", 0, 0.0639, 0.2]], "relaxed_in": "rVV10", "starting_structure": "a measured one from the Crystallography Open Database", "before_relaxation": {"space_group": "I4_1/amd", "origin_choice": 2, "cell": {"a": 7.098, "c": 6.272}, "sites": [["Er", "4a", 0, 0.75, 0.125], ["V", "4b", 0, 0.25, 0.375], ["O", "16h", 0, 0.063, 0.2]]}}, "values": {"volume_Å3_per_atom": 13.39, "density_g_per_cm3": 5.83, "formation_energy_eV_per_atom": -3.235, "band_gap_eV": 2.78, "least_direct_gap_eV": 2.78, "magnetic_order_without_4f_moments": "none"}, "measured": ["Measured at an unlisted temperature: a = 7.098 Å and c = 6.272 Å (Baglio and Sovers, Journal of Solid State Chemistry 3, 458, 1971; COD 1527109). The relaxed volume is 1.7% larger. In the measured cell, the relaxed fractional coordinates put every atom within 0.01 Å of its measured place."], "notes_on_the_results": {"notes": ["Relaxed ErVO₄: space group I4_1/amd, 12 atoms in the primitive cell, 13.39 Å³ per atom, 5.83 g/cm³", "Neighbours: Er has 8 O (4 at 2.29 and 4 at 2.44 Å) [distorted ErO₈ triangular dodecahedron]. V has 4 O at 1.73 Å [VO₄ tetrahedron, angles 100 to 114°]. O has 1 V at 1.73 Å and 2 Er at 2.29 and 2.44 Å. The shortest Er–V distance is 3.16 Å, Er–Er 3.90 Å and V–V 3.90 Å.", "Formation energy: −3.235 eV per atom, from hcp Er (space group P6_3/mmc), bcc V (space group Im-3m) and O₂ molecules.", "Magnetism: no moments survive from a start with parallel spins. Er's 4f moment is left out, since its 4f electrons are held in the core.", "Band gap (rVV10): 2.78 eV, direct, at Γ."]}, "run_times": {"this_calculation": ["The learned potential PET-OMat, first guess at the structure, which DFT may not use (12 atoms): 9 s on 4 vCPUs (AMD EPYC).", "VASP, rVV10 single point, 2 runs (12 atoms): 44 s (3×3×3 k-mesh, spin-polarised, light settings) and 76 s (5×5×5 k-mesh) on 16 vCPUs.", "The learned potential PET-OMat, finite-difference Hessian to precondition DFT's relaxation (12 atoms): 11 s on 4 vCPUs (AMD EPYC).", "VASP, rVV10 relaxation (12 atoms, 3×3×3 k-mesh, 3 steps): 80 s on 16 vCPUs (AMD EPYC).", "VASP, rVV10 single point with band energies (12 atoms, 4×4×4 k-mesh, bands at 79 k-points): 2.3 min on 16 vCPUs (Intel Xeon).", "Together these used 91 vCPU-minutes."]}}